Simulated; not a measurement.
{"material": "amorphous Sb₁₅Se₅₄S₃₁", "nominal_atomic_percent": {"S": 31.0, "Sb": 15.0, "Se": 54.0}, "how_its_cells_were_made": "A learned potential (a NEP) cooled 6 melts of about 100 atoms (starting temperature 1200 K) at 0.7 K/ps, under 0.3 GPa, and another, PET-MAD, annealed them. VASP, in r²SCAN+rVV10 without spin, then relaxed each glass's atoms and volume at 0 K. The melts were cooled under a load, which was chosen to bring six trial glasses near their measured densities. So fast a quench leaves more disorder than a real glass has, and the composition may really crystallise or unmix.", "cells": 6, "density": {"method": "The volume that VASP's r²SCAN+rVV10 gave after the learned potential's quench.", "known_error": "It was about 4% under the measured density in 32 chalcogenide glasses and films.", "g_per_cm3": 4.03}, "thermal_conductivity": {"method": "Calculated by the harmonic theory of Allen and Feldman, in r²SCAN+rVV10 without spin, by our plane-wave PAW DFT code. That relaxed each cell's atoms again at its volume, to 0.003 eV/Å, and found its force constants by perturbation theory, at 300 eV and Γ. They were interpolated to 4×4×4 wavevectors, with the long-ranged forces of the Born charges. Those forces are left out in cells 2, 3, 5 and 6, where the filled and empty levels at that k-point, which may be a defect's, lie within 0.5 eV, and the levels there are smeared by 0.05 eV. A mode's diffusivity sums its couplings to the others by the heat flux, and we gave that sum's delta function a Gaussian's standard deviation of 0.38 to 0.43 meV, which is four spacings of the lower half of the modes. The modes have Bose–Einstein statistics, and the structure is frozen at every temperature. Anharmonicity, the long free paths of sound waves, any electrons' heat and a film's interfaces are left out.", "known_error": "It usually reads low, and it failed its check on changes. For about 35 chalcogenide glasses and films at room temperature, it gave a median of about 0.75 of the measured value, and 0.6 to 1.15 for eight in ten. Most bulk selenides read about 0.7, as did Ge₂Sb₂Te₅, the best-measured film, while one laboratory's films and two Te-rich glasses mostly read high. It followed the changes among bulk Ge–Ga–Se glasses, but among like tellurides it did worse than assuming none. Other temperatures are unchecked, and many such glasses soften or crystallise below 600 K.", "numerical_tests": "In tests on about ten chalcogenide cells, another k-point moved the value at 300 K by up to 4%, and the recommended 500 eV by about 1% at most. Leaving out the Born charges' forces lowered it by 2 to 6%. VASP's force constants, with our own sum, gave 7% more in one cell. Twice the atoms moved GeSe₂'s by −1 ± 3%.", "cautions": ["Some of these results are doubtful; see the notes after them."], "at_300_k_w_per_m_k": 0.139, "its_standard_error_over_the_cells": 0.001, "by_cell_at_300_k_w_per_m_k": {"1": 0.141, "2": 0.14, "3": 0.137, "4": 0.142, "5": 0.137, "6": 0.135}, "thermal_diffusivity_at_300_k_mm2_per_s": 0.104, "by_temperature_w_per_m_k": {"100 K": 0.129, "150 K": 0.135, "200 K": 0.137, "250 K": 0.138, "300 K": 0.139, "400 K": 0.14, "500 K": 0.14, "600 K": 0.14}, "notes_on_the_results": {"cautions": ["In cells 1 and 5, some interpolated modes away from Γ are imaginary, and are left out."]}}, "minimum_thermal_conductivity": {"method": "Cahill and Pohl's formula, for comparison, with the speeds of sound from Voigt's averages of VASP's r²SCAN+rVV10 elastic constants. For those a learned potential proposed how the ions follow a strain.", "known_error": "It reads high. For about 35 chalcogenides, the value at 300 K was a median 1.3 times the measured one, and 1.1 to 2.1 for eight in ten. Such cells' Young's moduli average about 14% under the measured ones, so the speeds are probably a little low.", "longitudinal_and_transverse_speeds_km_per_s": [2.21, 1.14], "at_300_k_w_per_m_k": 0.26, "at_high_temperature_w_per_m_k": 0.26}, "thermodynamics": {"method": "Our harmonic sums over the same r²SCAN+rVV10 modes of our DFT code, at constant volume.", "known_error": "They weren't checked against measurements. They leave out anharmonicity, expansion, the glass transition and the configurational entropy.", "heat_capacity_j_per_g_k": {"100 K": 0.238, "150 K": 0.284, "200 K": 0.308, "250 K": 0.322, "300 K": 0.33, "400 K": 0.339, "500 K": 0.343, "600 K": 0.346}, "vibrational_entropy_at_300_k_j_per_k_and_mole_of_atoms": 41.0, "zero_point_energy_mev_per_atom": 28.6}, "vibrations": {"method": "Our sums over the same harmonic r²SCAN+rVV10 modes and Allen–Feldman diffusivities of our DFT code, with the cells pooled. A participation ratio is 1 where all atoms share a mode's energy equally.", "known_error": "They weren't checked against measurements. In four cells of various glasses, VASP's wavenumbers agreed within about 5 cm⁻¹ (root mean square). So small a cell describes the lowest band poorly, and overstates a localised mode's participation ratio.", "columns": ["per cent of the modes", "their mean diffusivity in mm²/s", "per cent of the conductivity at 300 K", "their mean participation ratio at Γ", "per cent of the infrared intensity at Γ, by the Born charges of cells 1 and 4"], "by_wavenumber_per_cm": {"0 to 50": [18.0, 0.286, 52.4, 0.44, 3.1], "50 to 100": [24.4, 0.136, 33.7, 0.4, 11.0], "100 to 150": [15.9, 0.057, 8.9, 0.24, 14.0], "150 to 200": [10.2, 0.023, 2.3, 0.1, 20.5], "200 to 250": [10.4, 0.014, 1.3, 0.08, 15.8], "250 to 300": [8.2, 0.01, 0.7, 0.05, 15.7], "300 to 350": [6.7, 0.008, 0.4, 0.04, 13.4], "350 to 400": [4.0, 0.003, 0.1, 0.03, 4.7], "400 to 450": [1.0, 0.0, 0.0, 0.02, 0.9], "450 to 500": [0.8, 0.0, 0.0, 0.03, 0.5], "500 to 550": [0.4, 0.0, 0.0, 0.02, 0.4]}}, "run_times": ["r²SCAN+rVV10 relaxation, perturbation theory with a field and Allen–Feldman sums in our DFT code, 2 runs (96 to 102 atoms): 820 to 1,017 s each on 16 vCPUs (AMD EPYC).", "r²SCAN+rVV10 relaxation, perturbation theory and Allen–Feldman sums in our DFT code, 4 runs (98 to 102 atoms): 717 to 782 s each on 16 vCPUs (AMD EPYC)."]}